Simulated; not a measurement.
{"property": "core-level binding energies and their shifts (XPS)", "molecule": "Pt(PF3)4", "molecule_name": "tetrakis(trifluorophosphine)platinum", "structure_from": "One conformer of a single free molecule, which r²SCAN+rVV10 in our DFT code relaxed from the learned potential OrbMol's. Some such vapours are largely dimers, and some of these compounds may never have been made.", "series": ["Core levels of compounds of Pt, as free molecules, changing the ligands"], "definition": "A binding energy is the energy that takes one electron out of that atom's core shell, with the other electrons relaxed and the nuclei held, as in the main line of an X-ray photoelectron spectrum (XPS). It counts from the vacuum level. A shift is this line less the other, so that a positive one is a higher binding energy. Its initial-state part is the change in the depth of the shell's Kohn–Sham level without a hole, and its final-state part is the rest, which is negative where the hole is better screened. Satellites, multiplets and vibrations are left out.", "method": "Plane-wave PAW DFT in VASP 6.6.1, in r²SCAN, HSE06, RPBE and PBEsol, all on that one structure, with a cutoff of 450 eV, real-space projectors, Gaussian smearing of 0.05 eV and a cube 17 Å wide, with the Coulomb kernel cut off. The PAW files are Pt, F and P_GW. Each energy is the difference of two self-consistent total energies, with and without the hole (ΔSCF). The hole is spherical and has no spin, and the rest of the core is frozen. The runs have no spin. The electron leaves the molecule. With a hole the bands' fillings are held, with few or no empty bands, so VASP's warnings of too few bands and of their order are expected. The energy is minimised until a step gains under 3 meV, or for at most 40 steps (twice, if those still gain over 30), in PBEsol from the ground state's orbitals, and then in each other functional from the last one's. That aims at the state which grows out of the ground state, though where the hole pulls an empty level down, electrons can drift into it. Charges are Bader's, from critic2, and count the hole's own. They're only a rough guide to a shift, since a hole makes its atom's basin swell, and the border between two atoms of one element moves easily.", "scale": "The calculation gives only differences, so each functional is made to match one measured line of each element, which no shift depends on: Pt 4f7/2 at 71.07 eV from the Fermi level in platinum (as given by NIST Technical Note 1289), with HSE06 made to match r²SCAN on Pt(MeCp)Me3 gas instead; F 1s at 694.31 eV in HF gas (as given by Beach, 1985); P 2p3/2 at 137.04 eV in PH3 gas (our estimate from the 136.87 eV of Perry et al., 1974, on a later calibration). ", "known_errors": "Our lab check was on free molecules. r²SCAN missed 90 measured shifts between two gases or two atoms of one by 0.14 eV on average, or 7% of their mean size (HSE06 by 0.16 eV, RPBE by 0.21 eV and PBEsol by 0.17 eV), and by 0.8 at most, and had the right sign in 86 of the 86 of 0.2 eV or more. That met our own marks. It didn't cover all of this molecule's elements. A transition metal's own line in a compound is less sure: r²SCAN missed 6 measured shifts of Ti, Cr, Fe and Co between gases by 0.45 eV on average, or 18% (HSE06 by 0.30 eV). The scale of Pt is set in a metallic crystal, and carries over to other materials less well. On such scales r²SCAN's binding energies of gases were off from measurements by -0.1 to +0.1 eV for Sn, -1.2 to -0.3 eV for Ti, -1.1 to -0.3 eV for Cr, +0.3 to +0.4 eV for Fe and +0.2 to +0.9 eV for Co (at most 0.3%), and no other element was tested. A distance between such a line and another element's has that error too, and shifts between like compounds should be surer. On the molecules by which we chose the PAW files, r²SCAN's shifts differed on average from those of all-electron PySCF, whose whole core relaxes, by 0.03 eV for Pt (2%; 3 molecules; 0.05 eV in the final-state part alone), 0.03 eV for F (3%; 8 molecules; 0.01 eV in the final-state part alone) and 0.25 eV for P (7%; 6 molecules; 0.10 eV in the final-state part alone). A line also depends on its structure: bonds 0.02 Å shorter moved one molecule's Hf 4f by 0.22 eV.", "lines": [{"line": "Pt 4f7/2", "atom": "Pt1", "which_is": "Pt bonded to 4 P", "atoms_like_it_with_itself": 1, "bond_lengths_ang": {"P": [2.22, 2.22, 2.22, 2.22]}, "binding_energy_eV": {"r²SCAN": 80.66, "HSE06": 80.48, "RPBE": 80.21, "PBEsol": 80.27}, "shifts": [{"from": "free Pt(MeCp)Me3's Pt bonded to 8 C", "eV": {"r²SCAN": 1.66, "HSE06": 1.48, "RPBE": 1.49, "PBEsol": 1.56}, "initial-state_part_in_r²SCAN_eV": 1.85, "final-state_part_in_r²SCAN_eV": -0.19}], "in_r²SCAN": {"bader_charge_without_and_with_the_hole_e": [-0.56, -0.38]}}, {"line": "F 1s", "atom": "F2", "which_is": "F bonded to P", "atoms_like_it_with_itself": 12, "bond_lengths_ang": {"P": [1.56]}, "binding_energy_eV": {"r²SCAN": 693.89, "HSE06": 693.88, "RPBE": 693.6, "PBEsol": 693.79}, "shifts": [{"from": "free HF's F bonded to H", "eV": {"r²SCAN": -0.42, "HSE06": -0.43, "RPBE": -0.71, "PBEsol": -0.51}, "initial-state_part_in_r²SCAN_eV": 1.73, "final-state_part_in_r²SCAN_eV": -2.15}], "in_r²SCAN": {"bader_charge_without_and_with_the_hole_e": [-0.8, -0.02]}}, {"line": "P 2p3/2", "atom": "P3", "which_is": "P bonded to 3 F and Pt", "atoms_like_it_with_itself": 4, "bond_lengths_ang": {"F": [1.56, 1.56, 1.56], "Pt": [2.22]}, "binding_energy_eV": {"r²SCAN": 141.23, "HSE06": 141.48, "RPBE": 140.83, "PBEsol": 140.93}, "shifts": [{"from": "free PH3's P bonded to 3 H", "eV": {"r²SCAN": 4.19, "HSE06": 4.44, "RPBE": 3.79, "PBEsol": 3.89}, "initial-state_part_in_r²SCAN_eV": 4.97, "final-state_part_in_r²SCAN_eV": -0.78}], "in_r²SCAN": {"bader_charge_without_and_with_the_hole_e": [2.54, 2.33]}}], "agreement_of_the_functionals": {"shifts_whose_sign_they_agree_on": 3, "shifts_whose_sign_they_disagree_on": 0, "their_mean_span": "0.38 eV, or 18% of the shifts' mean size"}, "structure": {"about": "In Å. The atoms with lines are numbered.", "atoms": ["Pt1 0.00 0.00 0.00", "F2 2.20 -2.43 0.12", "P3 -1.49 -1.60 0.38", "F -1.01 -3.07 0.54", "F -2.62 -1.85 -0.66", "F -2.38 -1.53 1.66", "F -1.11 1.30 2.80", "P -0.09 1.50 1.64", "F 1.18 1.76 2.50", "F -0.43 2.98 1.30", "P 2.04 -0.89 -0.08", "F 2.88 -0.74 -1.39", "F 3.12 -0.42 0.93", "F -1.68 0.51 -2.77", "P -0.45 0.99 -1.94", "F -0.77 2.52 -1.96", "F 0.61 0.97 -3.07"]}, "run_times": ["the ground state of a molecule in VASP, in PBEsol and then RPBE and then r²SCAN and then HSE06 (17 atoms): 290 s on 16 vCPUs (AMD EPYC).", "a core hole of a molecule in VASP, in PBEsol and then RPBE and then r²SCAN and then HSE06, 3 runs (17 atoms): 202 to 265 s each on 16 vCPUs (AMD EPYC, Intel Xeon)."]}